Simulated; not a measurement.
{"series": "Pd through graphene with a single C vacancy, under biaxial tension", "what_changes": "the strain", "about": "These values are gathered from the members' own records, and the series may have further members that aren't given here. A pair of members is compared in the methods that have both. The methods disagree on it if two put it in opposite orders, each by more than any stated margin, and it's otherwise too close to tell if one is within that margin. Signs are counted likewise. A percentage is null where the mean size is within the margin. Agreement between methods doesn't show that they're right.", "quantities": [{"quantity": "the barrier for one neutral atom to pass through, from where it lands on the upper face (0 where it falls into the opening; a low one can hide a deep trap, as it leaves out the energy to get away), in eV", "methods_and_checks": ["Plane-wave PAW DFT in our DFT code, on a neutral, free-standing sheet. r²SCAN+rVV10 (in TaS₂ and NbS₂, rev-vdW-DF2) relaxed the minima and paths, which the learned potential PET-MAD-S 1.6 proposed, and the other functionals are single points at its structures. The barriers are unchecked, as we found no measured one for a metal's passage through a known opening. Against related measurements, mostly on supported sheets or bulk crystals, r²SCAN+rVV10 missed two of our marks. Taking a top under the free atom's energy plus 0.3 eV as passable, it gave 4 of 5 reported outcomes (3 of them inferred with DFT's help), but not the only one that was blocked, Au at bilayer silica. For K on graphene it gave a binding 46% (0.46 eV) stronger, and a height just over 7% lower, than those on graphite, against marks of 25% and 7%. It met our marks on 6 bond lengths in graphene's holes (1.2% off on average; 4 are EXAFS fits of N-doped carbon powders) and on adatoms' sites and magnetism (5 of 6 right, but not Co's site). The search can miss a lower path or minimum. A second one, with other random starts and twice the effort, moved 5 of 58 random cases' barriers by over 0.1 eV: one down by 0.4 eV (53%), and four up by 8 to 14%. Another learned potential led DFT to a barrier over 0.1 eV lower in 2 of 27 (by 4 to 5%), and to such a deeper minimum in 1 of 28 (by 7% of its binding). Cells about twice as large moved 10 barriers by 0.05 eV on average (1.5% of their mean, but 45% of the smallest), and their binding energies by up to 7%, though the cases that depend most on the k-mesh weren't among them. In 4 cases VASP, on the same structures, differed by up to 0.02 eV in the barrier (at most 8%) and up to 0.13 eV in the binding energy (29% of that one)."], "members": [{"member": "0%", "note": "In r²SCAN+rVV10 the opening holds the atom 4.1 eV more tightly than the perfect sheet does, so getting away costs more than passing.", "r²SCAN+rVV10": 3.29, "HSE06+rVV10": 3.46, "rev-vdW-DF2": 3.28, "RPBE": 3.39}, {"member": "2%", "note": "In r²SCAN+rVV10 the opening holds the atom 4.5 eV more tightly than the perfect sheet does, so getting away costs more than passing.", "r²SCAN+rVV10": 2.56, "HSE06+rVV10": 2.66, "rev-vdW-DF2": 2.68, "RPBE": 2.92}, {"member": "4%", "note": "In r²SCAN+rVV10 the opening holds the atom 4.6 eV more tightly than the perfect sheet does, so getting away costs more than passing. The program couldn't confirm that the top is a first-order saddle.", "r²SCAN+rVV10": 1.73, "HSE06+rVV10": 1.82, "rev-vdW-DF2": 1.83, "RPBE": 2.02}, {"member": "6%", "note": "In r²SCAN+rVV10 the opening holds the atom 4.7 eV more tightly than the perfect sheet does, so getting away costs more than passing.", "r²SCAN+rVV10": 1.17, "HSE06+rVV10": 1.26, "rev-vdW-DF2": 1.23, "RPBE": 1.37}], "agreement": {"margin": 0.1, "all methods": {"on_each_member's_sign": {"agree": 4, "disagree": 0}, "on_each_pair's_order": {"agree": 6, "disagree": 0}}, "HSE06+rVV10 against r²SCAN+rVV10": {"on_each_member's_sign": {"agree": 4, "disagree": 0}, "on_each_pair's_order": {"agree": 6, "disagree": 0}, "mean_difference": 0.113, "mean_absolute_difference_as_percent_of_the_mean_size": 5.1, "mean_absolute_difference_in_changes_between_members_as_percent_of_their_mean_size": 3.5}, "rev-vdW-DF2 against r²SCAN+rVV10": {"on_each_member's_sign": {"agree": 4, "disagree": 0}, "on_each_pair's_order": {"agree": 6, "disagree": 0}, "mean_difference": 0.0675, "mean_absolute_difference_as_percent_of_the_mean_size": 3.3, "mean_absolute_difference_in_changes_between_members_as_percent_of_their_mean_size": 6.0}, "RPBE against r²SCAN+rVV10": {"on_each_member's_sign": {"agree": 4, "disagree": 0}, "on_each_pair's_order": {"agree": 6, "disagree": 0}, "mean_difference": 0.238, "mean_absolute_difference_as_percent_of_the_mean_size": 10.9, "mean_absolute_difference_in_changes_between_members_as_percent_of_their_mean_size": 12.1}}}, {"quantity": "the atom's binding energy in the deepest minimum that was found at the opening with the sheet's atoms in their places, from the free atom (positive where it binds), in eV", "methods_and_checks": ["Plane-wave PAW DFT in our DFT code, on a neutral, free-standing sheet. r²SCAN+rVV10 (in TaS₂ and NbS₂, rev-vdW-DF2) relaxed the minima and paths, which the learned potential PET-MAD-S 1.6 proposed, and the other functionals are single points at its structures. The barriers are unchecked, as we found no measured one for a metal's passage through a known opening. Against related measurements, mostly on supported sheets or bulk crystals, r²SCAN+rVV10 missed two of our marks. Taking a top under the free atom's energy plus 0.3 eV as passable, it gave 4 of 5 reported outcomes (3 of them inferred with DFT's help), but not the only one that was blocked, Au at bilayer silica. For K on graphene it gave a binding 46% (0.46 eV) stronger, and a height just over 7% lower, than those on graphite, against marks of 25% and 7%. It met our marks on 6 bond lengths in graphene's holes (1.2% off on average; 4 are EXAFS fits of N-doped carbon powders) and on adatoms' sites and magnetism (5 of 6 right, but not Co's site). The search can miss a lower path or minimum. A second one, with other random starts and twice the effort, moved 5 of 58 random cases' barriers by over 0.1 eV: one down by 0.4 eV (53%), and four up by 8 to 14%. Another learned potential led DFT to a barrier over 0.1 eV lower in 2 of 27 (by 4 to 5%), and to such a deeper minimum in 1 of 28 (by 7% of its binding). Cells about twice as large moved 10 barriers by 0.05 eV on average (1.5% of their mean, but 45% of the smallest), and their binding energies by up to 7%, though the cases that depend most on the k-mesh weren't among them. In 4 cases VASP, on the same structures, differed by up to 0.02 eV in the barrier (at most 8%) and up to 0.13 eV in the binding energy (29% of that one)."], "members": [{"member": "0%", "r²SCAN+rVV10": 5.66, "HSE06+rVV10": 5.21, "rev-vdW-DF2": 5.4, "RPBE": 4.48}, {"member": "2%", "r²SCAN+rVV10": 6.12, "HSE06+rVV10": 5.78, "rev-vdW-DF2": 5.98, "RPBE": 5.03}, {"member": "4%", "note": "The program couldn't confirm that the top is a first-order saddle.", "r²SCAN+rVV10": 6.43, "HSE06+rVV10": 6.04, "rev-vdW-DF2": 6.38, "RPBE": 5.41}, {"member": "6%", "r²SCAN+rVV10": 6.6, "HSE06+rVV10": 6.15, "rev-vdW-DF2": 6.65, "RPBE": 5.66}], "agreement": {"margin": 0.1, "all methods": {"on_each_member's_sign": {"agree": 4, "disagree": 0}, "on_each_pair's_order": {"agree": 6, "disagree": 0}}, "HSE06+rVV10 against r²SCAN+rVV10": {"on_each_member's_sign": {"agree": 4, "disagree": 0}, "on_each_pair's_order": {"agree": 6, "disagree": 0}, "mean_difference": -0.407, "mean_absolute_difference_as_percent_of_the_mean_size": 6.6, "mean_absolute_difference_in_changes_between_members_as_percent_of_their_mean_size": 12.5}, "rev-vdW-DF2 against r²SCAN+rVV10": {"on_each_member's_sign": {"agree": 4, "disagree": 0}, "on_each_pair's_order": {"agree": 6, "disagree": 0}, "mean_difference": -0.1, "mean_absolute_difference_as_percent_of_the_mean_size": 2.0, "mean_absolute_difference_in_changes_between_members_as_percent_of_their_mean_size": 32.6}, "RPBE against r²SCAN+rVV10": {"on_each_member's_sign": {"agree": 4, "disagree": 0}, "on_each_pair's_order": {"agree": 6, "disagree": 0}, "mean_difference": -1.06, "mean_absolute_difference_as_percent_of_the_mean_size": 17.0, "mean_absolute_difference_in_changes_between_members_as_percent_of_their_mean_size": 25.2}}}]}